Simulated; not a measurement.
{"formula": "MnGeF6", "space_group": "Fm-3m", "property": "dielectric response", "method": {"name": "r²SCAN+U (U = 1.7 eV on Mn) finite displacements for the vibrations and the Born charges, by forces and Berry phases, and HSE06 perturbation theory for the electronic permittivity, at 0 K, in its magnetic order and averaged over that order's domains", "program": "dft", "known_error": "In our tests of this method on magnetic insulators in which HSE06 gave a value, most of them with a U, the electronic permittivity was typically 5% from the measured one (12 crystals, whose mean errors reached 10%), and the static one typically 7% (15, many measured at room temperature, whose mean errors reached 21%)."}, "notes": ["Perturbation theory here doesn't take r²SCAN with spin, so the electronic permittivity is HSE06's, on the same structure.", "The indices and the reflectance, at normal incidence, hold well below the gap and above the vibrations, and the polarisability is by Clausius and Mossotti's relation.", "Tensors have x along a and y in the plane of a and b, and a Born tensor is that of the atom at its site's listed position, with a row for each direction of the field.", "The listed frequencies are harmonic, at Γ and transverse, with each degenerate set given once, and a negative one is imaginary. Stability away from Γ wasn't calculated.", "The remaining notes are on the crystal's structure and ground state.", "In our tests on five chlorides and bromides, the gap in r²SCAN with a U was up to 1.5 eV too narrow. We have tested no fluoride, whose gap may be several eV too narrow.", "r²SCAN+U can choose the wrong magnetic order, or give one to a crystal that really has none."], "caution": "Some of these results are doubtful; see the notes after them.", "structure": {"cell": {"a": 7.803}, "sites": [["Mn", "4a", 0, 0, 0], ["Ge", "4b", 0.5, 0.5, 0.5], ["F", "24e", 0.2696, 0, 0]], "relaxed_in": "r²SCAN+U (U = 1.7 eV on Mn)", "starting_structure": "a calculated one, made by putting other elements into a structure from the Materials Project or the Crystallography Open Database and relaxing it with the learned potential PET-OMat"}, "values": {"static_permittivity": null, "electronic_permittivity": 1.97, "ionic_permittivity": null, "refractive_index": 1.4, "principal_refractive_indices": [1.405, 1.405, 1.405], "birefringence": 0.0, "reflectance_below_the_gap": 0.028, "electronic_polarisability_Å3_per_formula_unit": 6.95, "static_permittivity_tensor": null, "electronic_permittivity_tensor": [[1.97, 0, 0], [0, 1.97, 0], [0, 0, 1.97]], "born_charges_e": [{"site": "Mn", "mean": 2.48}, {"site": "Ge", "mean": 3.79}, {"site": "F", "mean": -1.04, "tensor": [[-1.83, 0, 0], [0, -0.65, 0], [0, 0, -0.65]]}], "infrared_active_frequencies_cm-1": [197, 342, 605], "permittivity_that_each_adds": null, "other_optical_frequencies_cm-1": [-56, 186, 301, 475, 670], "highest_polar_longitudinal_frequency_cm-1": 694}, "ground_state": {"method": "r²SCAN+U", "program": "dft", "energy_above_hull_meV_per_atom": 17, "magnetic_order": "antiferromagnetic"}, "notes_on_the_results": {"notes": ["The static permittivity is too unsure to count as a result. A vibration at Γ is imaginary, at 56i cm⁻¹, so in r²SCAN+U the crystal would distort, unless zero-point motion or heat holds it. The ions' response holds only at a minimum. Moving the atoms along the vibration at 56i cm⁻¹ would lower the space group to I4/m, R-3 or C2/m, or further, depending on how its components are combined. As calculated, the static permittivity would be 5.17.", "The lowest optical vibration's kinetic energy is 100% F, and the highest one's 100% F.", "The structure's symmetry forbids piezoelectricity.", "For comparison, the crystal was relaxed again and calculated wholly in PBEsol, with a U of 3.9 eV on Mn. Its volume there is 1.2% larger. Its gap on the k-mesh is then 3.62 eV. That gives a mean electronic permittivity of 2.14 and no firm static one, with the lowest vibration at 52i cm⁻¹. That relaxation, and any run in PBEsol with phonons or Berry phases, count in this record's times, but not in its values.", "The remaining notes are on the crystal's structure and ground state.", "The crystal lies 17 meV per atom above another structure of this formula, one built by analogy with a form of MnSnF₆, in space group R-3."]}, "run_times": {"this_property": ["r²SCAN+U finite-difference Γ-point phonons with their ground state (16 atoms, 36 k-points, spin-polarised): 61 s on 16 vCPUs (AMD EPYC).", "r²SCAN+U single point with Berry-phase polarisation, 10 runs (16 atoms, 48 k-points, spin-polarised): 11 to 22 s each on 4 vCPUs (Intel Xeon), summing to 3.0 min.", "r²SCAN+U single point with Berry-phase polarisation (16 atoms, 48 k-points, spin-polarised): 12 s on 16 vCPUs (AMD EPYC).", "HSE06 single point (16 atoms, 18 k-points, spin-polarised): 13 s on 16 vCPUs (AMD EPYC).", "HSE06 DFPT permittivity and Born charges with their ground state (16 atoms, 18 k-points, further k-points of its own for the field's response, spin-polarised): 62 s on 32 vCPUs (AMD EPYC).", "PBEsol+U single point, 2 runs (16 atoms, spin-polarised): 11 s (36 k-points) and 14 s (150 k-points) on 4 vCPUs (AMD EPYC).", "PBEsol+U relaxation (16 atoms, 36 k-points, spin-polarised, 5 steps): 13 s on 4 vCPUs (AMD EPYC).", "PBEsol+U single point with band energies (16 atoms, 150 k-points, bands at 49 k-points, spin-polarised): 12 s on 16 vCPUs (AMD EPYC).", "PBEsol+U single point with band energies (16 atoms, 150 k-points, bands at 15 k-points, spin-polarised): 17 s on 4 vCPUs (AMD EPYC).", "PBEsol+U DFPT Γ-point phonons, permittivity and Born charges with their ground state (16 atoms, 36 k-points, further k-points of its own for the field's response, spin-polarised): 31 s on 16 vCPUs (AMD EPYC).", "Together these used 83 vCPU-minutes."]}}